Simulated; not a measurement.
{"fragment": "hfac", "formula": "C5HO2F6", "abbreviations": {"hfac": "hexafluoroacetylacetonate, C5HO2F6"}, "face": "Cu(111)", "about": "Part of a network of reactions for the thermal atomic layer deposition of Cu on itself. The slab was cut from the crystal at rev-vdW-DF2's lattice (a = 3.608 Å), and is 6.2 Å thick, with its lowest 50% of atoms held. In rev-vdW-DF2's tests of this slab with Cl, CO and an adatom, a finer k-mesh than the energies' moved an energy of adsorption by up to 0.02 eV (1.4%), a wider cell (where the site was the same) by 0.03 eV (2.2%), and more held layers by 0.04 eV (3.0%), where the percentages are of those energies' mean size.", "method": "Plane-wave PAW DFT. rev-vdW-DF2 made the structures and vibrations, from starts that learned potentials proposed, and r²SCAN+rVV10, optB88-vdW and RPBE are single points on those structures. optB88-vdW is close kin to rev-vdW-DF2, so their agreement shows little, and RPBE has no dispersion, so it binds large fragments too weakly. A star marks what is adsorbed. Each fragment is alone in its cell on a clean face, where a film that grows is crowded and rough. Energies are electronic, with no zero-point energy unless they say so. The slab is Cu100, with its lowest 50 atoms held, in a cell of 1.41 nm² by 25 Å, with a dipole correction. Its k-mesh is 2×2 shifted for structures and 3×3 shifted for energies, which are extrapolated from a Gaussian smearing of 0.2 eV. Each energy had a search for lower electronic states. rev-vdW-DF2's also tested for a magnet, and the other methods have spin only where it found one. Free molecules and solids were relaxed in rev-vdW-DF2 too, in cells and meshes of their own, and each method has one cutoff for them and the slab. Atoms count as bonded within 1.22 times the sum of their covalent radii plus 0.1 Å, and hollows of different stacking aren't told apart. Wavenumbers are with the slab held still, so by the reduced mass the stretch of a bond to one of its atoms is too low, by up to about half where that atom is much the lighter.", "search": "The learned potential PET-MAD relaxed 112 starts, which were made by docking it at random sites. It then tried 96 changes to the lowest. Another learned potential relaxed 144 more starts. DFT relaxed 8 of the proposed structures.", "known_errors": ["Against 9 binding energies of H, O and small molecules on Ru, Rh and Ir, derived from measurements, the mean absolute error was 0.33 eV (29% of the mean size) in rev-vdW-DF2, 0.49 (43%) in r²SCAN+rVV10, 0.33 (29%) in optB88-vdW and 0.29 (25%) in RPBE. In rev-vdW-DF2, all of them were too strong. RPBE's error is mostly that of NH₃ and two alkanes, which it binds too weakly or not at all. In rev-vdW-DF2, 7 differences between them of over 0.2 eV (0.61 on average) were 25% off, and 100% had the right sign. So rev-vdW-DF2 missed our pass mark (0.2 eV and 25%, with differences under 50% off and 85% right in sign). Trends between faces are barely tested. No measured case had a halogen, a precursor or a large ligand, or was on Mo or a compound.", "A random 75 early fragments were searched again, about three times as hard and from another seed. In rev-vdW-DF2 that found a state over 0.1 eV lower (3% of a mean formation energy) in 6 of them, by at most 0.8 eV. The larger ones among them had had about 50 to 65 starts on PET-MAD, where later ones have 112."], "first_starts_that_became_something_else_on_PET-MAD": {"CF2C(O)CHC(CF3)O* + F*": 1}, "formation_energy_eV": {"reaction": "2 H2O(g) + 5 CH4(g) + 6 HF(g) → hfac* + 14.5 H2(g)", "rev-vdW-DF2": 9.38, "r²SCAN+rVV10": 9.71, "optB88-vdW": 8.94, "RPBE": 12.14, "range": "3.20 eV, 32% of their mean size (0.77 eV without RPBE)", "signs": "agree"}, "in_rev-vdW-DF2": {"bonded": "O to 2 Cu (×2)", "bonds_to_the_slab_Å": {"O1–Cu(s)": [2.15, 2.15], "O6–Cu(s)": [2.13, 2.17]}, "own_bonds_Å": {"O1–C2": 1.28, "C2–C3": 1.4, "C3–C5": 1.4, "C5–O6": 1.28, "C5–C7": 1.54, "C7–F8": 1.36, "C7–F9": 1.35, "C7–F10": 1.35, "C2–C11": 1.54, "C11–F12": 1.35, "C11–F13": 1.35, "C11–F14": 1.36}, "bader_charge_e": -0.88, "bader_charges_e": {"O1": -1.15, "C2": 0.79, "C3": -0.01, "C5": 0.8, "O6": -1.15, "C7": 1.75, "F8": -0.63, "F9": -0.63, "F10": -0.62, "C11": 1.75, "F12": -0.63, "F13": -0.63, "F14": -0.63}, "work_function_eV": {"clean": 5.04, "with_it": 4.99}, "d_band_centre_of_the_bonded_atoms_when_clean_eV": -2.45, "largest_move_of_a_slab_atom_Å": 0.08, "wavenumbers_cm-1": "14 18 24 27 30 53 68 76 99 136 149 226 240 256 303 304 329 428 433 485 500 550 561 629 690 709 728 783 822 913 1055 1069 1075 1117 1120 1146 1199 1259 1377 1496 1515 3148", "poses_and_their_eV_above_it_on_the_structures_mesh": [["O to 1 Cu (×2)", 0.0], ["O to 2 Cu (×2)", 0.0], ["O to 1 Cu; O to 2 Cu", 0.0], ["O to 2 Cu; O to 1 Cu", 0.01], ["O to 1 Cu (×2)", 0.02]], "structure_Å": "O1 0.00 0.00 1.69; C2 -0.23 -0.09 2.94; C3 -0.81 -1.16 3.62; H4 -0.81 -1.15 4.70; C5 -1.38 -2.26 2.96; O6 -1.60 -2.37 1.71; C7 -1.83 -3.48 3.78; F8 -1.10 -4.57 3.42; F9 -1.69 -3.31 5.11; F10 -3.13 -3.76 3.53; C11 0.22 1.15 3.74; F12 0.08 1.00 5.07; F13 1.52 1.44 3.48; F14 -0.52 2.23 3.36; Cu(s) 0.51 -1.25 0.01; Cu(s) -0.84 1.04 0.01; Cu(s) -2.16 -1.20 0.01; Cu(s) -0.80 -3.49 0.02"}, "run_times": ["a search for a fragment's poses with the learned potential PET-MAD (114 atoms): 952 s on 16 vCPUs (AMD EPYC).", "relaxations with a learned potential, and not DFT (114 atoms): 36 s on one shared H100.", "rev-vdW-DF2 relaxation of a slab, 9 runs (100 to 114 atoms): 52 to 1,329 s each on 16 vCPUs (AMD EPYC, Intel Xeon).", "rev-vdW-DF2 single point on a slab, with a search for lower electronic states, 4 runs (100 to 114 atoms): 39 to 1,267 s each on 16 vCPUs (AMD EPYC, Intel Xeon).", "r²SCAN+rVV10 single point on a slab, with a search for lower electronic states, 2 runs (100 to 114 atoms): 264 to 358 s each on 16 vCPUs (AMD EPYC).", "optB88-vdW single point on a slab, with a search for lower electronic states, 2 runs (100 to 114 atoms): 160 to 194 s each on 16 vCPUs (Intel Xeon).", "RPBE single point on a slab, with a search for lower electronic states, 2 runs (100 to 114 atoms): 99 to 118 s each on 16 vCPUs (AMD EPYC, Intel Xeon).", "rev-vdW-DF2 force constants of an adsorbate by finite differences in the DFT code, 3 runs (114 atoms): 954 to 2,391 s each on 16 vCPUs (AMD EPYC, Intel Xeon)."]}